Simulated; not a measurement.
{"formula": "Ba2MgBi2", "space_group": "Cmc2_1", "property": "lattice thermal conductivity", "of": {"temperature_K": 600}, "method": {"name": "the phonons' Boltzmann equation with three-phonon, four-phonon and isotope scattering, and wave-like tunnelling between branches, on forces from r²SCAN+rVV10", "program": "The DFT code, phono3py 4.13 and FourPhonon 1.3, with our own scripts for the force constants", "known_error": "In our test of r²SCAN near 300 K on 44 crystals that are bonded in three dimensions, it lay typically 13% above single crystals' measured values and 50% above polycrystals', and one in ten was off by a factor of 2."}, "notes": ["Ba and Mg are ordered here on sites with like surroundings, over which a real sample may mix them at random. The conductivity is the ordered model's. Scattering by disorder is left out, so the disordered alloy's may be several times lower, above all where it mixes unlike masses.", "The conductivity is a mean over directions, for the perfect lattice as it is at 0 K, whether or not that survives to this temperature.", "The force constants were fitted to the forces in 142 randomly displaced supercells, with Born charges found by perturbation theory with r²SCAN.", "The strongest bonds set the cubic forces' share, which says little of a loosely held atom.", "The carriers' medians are weighted by the heat that each mode carries, and that of the free path needn't be the product of the other two. These medians follow whichever modes still carry the heat, so more scattering can raise them.", "Branches are counted from the lowest at each wavevector.", "The phonons' mesh has 810 wavevectors, and a listed mode's share of the heat is that of all its equivalent wavevectors together. The modes nearest Γ also stand for the longer waves that the mesh misses, so their shares, and those of the lowest frequencies, depend on the mesh.", "Tunnelling between branches is in the conductivity, and is left out of the shares of the heat and of the medians.", "An element's sites are numbered in the order in which the structure lists them.", "Wavevectors q are in the reciprocal axes of the conventional cell. After ≡ comes the shortest equivalent one.", "The vibrations are calculated without spin–orbit coupling, which can shift them with such heavy atoms.", "The remaining notes are on the crystal's structure and ground state.", "The ground state's two gaps alone don't show whether spin–orbit coupling has inverted the bands.", "Without spin–orbit coupling, the gap in r²SCAN+rVV10 of a compound of Pb, Bi or Po can be far wider than the real one, as it is in PbTe and Bi₂Te₃.", "With spin–orbit coupling a gap in r²SCAN+rVV10 is usually too narrow, unless the bands are inverted, so it needn't be nearer the real one than the gap without."], "values": {"conductivity_W_per_m_K": 0.74, "conductivity_by_axis_W_per_m_K": {"a": 1.0, "b": 0.55, "c": 0.67}, "isotopically_pure_conductivity_W_per_m_K": 0.75, "conductivity_in_100_nm_grains_W_per_m_K": 0.61, "conductivity_by_axis_within_one_100_nm_grain_W_per_m_K": {"a": 0.83, "b": 0.44, "c": 0.55}, "frequency_below_which_heat_is_carried_in_100_nm_grains_cm-1": {"50%": 32, "90%": 69}, "percent_of_heat_by_the_lowest_three_branches_in_100_nm_grains": 65, "lattice_thermal_diffusivity_mm2_per_s": 0.72, "isochoric_heat_capacity_MJ_per_m3_K": 1.03, "heat_carriers": {"median_free_path_nm": 12, "median_speed_km_per_s": 1.3, "median_lifetime_ps": 8.8, "percent_of_heat_capacity_that_carries_half_the_heat": 1.5}, "frequency_below_which_heat_is_carried_cm-1": {"50%": 27, "90%": 65}, "percent_of_heat_by_frequency_cm-1": {"0 to 10": 8, "10 to 20": 26, "20 to 30": 21, "30 to 40": 16, "40 to 50": 10, "50 to 60": 7, "60 to 70": 5, "70 to 80": 3, "over 80": 4}, "percent_of_heat_by_branch": {"1": 25, "2": 21, "3": 26, "4": 4, "5": 3, "6": 4, "7 to 30": 17}, "modes_that_carry_the_most_heat": [{"branch": 3, "at": "q = (1/15, 0, 0)", "equivalent_wavevectors": 2, "frequency_cm-1": 14, "speed_km_per_s": 3.1, "lifetime_ps": 51, "percent_of_heat": 3.1}, {"branch": 1, "at": "q = (1/15, 0, 1/9)", "equivalent_wavevectors": 4, "frequency_cm-1": 9, "speed_km_per_s": 1.4, "lifetime_ps": 110, "percent_of_heat": 2.4}, {"branch": 3, "at": "q = (0, 0, 1/9)", "equivalent_wavevectors": 2, "frequency_cm-1": 11, "speed_km_per_s": 2.3, "lifetime_ps": 73, "percent_of_heat": 2.4}, {"branch": 3, "at": "q = (0, 1/3, 1/9)", "equivalent_wavevectors": 4, "frequency_cm-1": 20, "speed_km_per_s": 2.5, "lifetime_ps": 25, "percent_of_heat": 2.2}, {"branch": 3, "at": "q = (0, 1/3, 0)", "equivalent_wavevectors": 2, "frequency_cm-1": 17, "speed_km_per_s": 2.7, "lifetime_ps": 30, "percent_of_heat": 2.0}, {"branch": 3, "at": "q = (1/15, 0, 1/9)", "equivalent_wavevectors": 4, "frequency_cm-1": 19, "speed_km_per_s": 3.0, "lifetime_ps": 19, "percent_of_heat": 1.9}, {"branch": 2, "at": "q = (1/15, 1/3, 1/9)", "equivalent_wavevectors": 8, "frequency_cm-1": 14, "speed_km_per_s": 1.6, "lifetime_ps": 30, "percent_of_heat": 1.9}, {"branch": 3, "at": "q = (1/15, 1/3, 1/9)", "equivalent_wavevectors": 8, "frequency_cm-1": 26, "speed_km_per_s": 2.9, "lifetime_ps": 9.2, "percent_of_heat": 1.8}], "heat_capacity_weighted_anharmonic_linewidth_percent_of_frequency": 3.8, "cubic_forces_at_classical_thermal_displacements_percent_of_harmonic": 27, "four_phonon_percent_of_heat_carrying_phonons_scattering": 12, "tunnelling_percent_of_conductivity": 11}, "structure": {"cell": {"a": 4.996, "b": 18.659, "c": 8.538}, "sites": [["Ba", "4a", 0, 0.0325, 0], ["Ba", "4a", 0, 0.205, 0.3254], ["Mg", "4a", 0, 0.4076, 0.148], ["Bi", "4a", 0, 0.1686, 0.7278], ["Bi", "4a", 0, 0.4372, 0.7929]], "relaxed_in": "r²SCAN+rVV10", "starting_structure": "a calculated one from the Open Quantum Materials Database"}, "ground_state": {"method": "r²SCAN+rVV10", "program": "dft", "energy_above_hull_meV_per_atom": 0, "magnetic_order": "none"}, "notes_on_the_results": {"notes": ["The conductivity would be 14% higher without four-phonon scattering, and 1% lower in the relaxation-time approximation.", "Our own correction for the longest sound waves, which phono3py's mesh samples poorly, gives 10% of the conductivity.", "The grains' walls are taken to scatter every phonon. The conductivity in grains includes 0.08 W/(m K) of tunnelling, which was calculated again with the walls' scattering added to the modes' widths. The values by axis within one grain include tunnelling.", "Tunnelling isn't calculated again for the mean values without four-phonon scattering and with one isotope of each element, but is held at 0.08 W/(m K).", "By the fitted force constants, the lowest optical mode at Γ is 41 cm⁻¹, moving the atoms mostly along b, with 68% of its kinetic energy on Bi (41% on Bi2 and 27% on Bi1) and 31% on Ba (19% on Ba2 and 13% on Ba1); and the lowest mode of the waves that double the cell, at q = (1, 0, 1/2) ≡ (0, 1, 1/2), is 20 cm⁻¹, with 54% of its kinetic energy on Bi (40% on Bi1 and 13% on Bi2) and 44% on Ba (31% on Ba2 and 13% on Ba1). Under 40 cm⁻¹ the fit can be off by tens of cm⁻¹, and can hide a weak instability. A mode can be low because its atoms are heavy, so these shares needn't show which atom is held most loosely.", "A separate calculation of its harmonic spectrum, by frozen waves, found no imaginary mode at its own wavevectors."]}, "run_times": {"this_property": ["Drawing of randomly displaced supercells: 1 s on 4 vCPUs (Intel Xeon).", "r²SCAN+rVV10 single point, 146 runs: from 9 s (40 atoms, 4 k-points) to 37 s (50 atoms, 9 k-points) on 16 vCPUs (AMD EPYC), summing to 37 min.", "r²SCAN DFPT permittivity and Born charges with their ground state (10 atoms, 60 k-points, 540-point k-mesh for the density and further k-points of its own for the field's response): 2.7 min on 16 vCPUs (AMD EPYC).", "phono3py and FourPhonon, phonon Boltzmann transport with three-phonon scattering and randomly sampled four-phonon processes, after a fit of force constants to given forces (10 atoms, 810 three-phonon q-points): 3.1 min on 16 vCPUs (AMD EPYC).", "Together these used 11 vCPU-hours."]}}